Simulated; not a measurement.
{"formula": "Zn3In2S6", "space_group": "P3m1", "property": "point defect", "of": {"defect": "S vacancy", "site": ["S", "1a", 0, 0, 0.556]}, "method": {"name": "r²SCAN+rVV10 supercell at one k-point, searched from several starting structures in PBEsol, corrected for its size, and set against HSE06's band edges", "program": "VASP 6.6.1, with our DFT code for the band edges and the permittivity, and pydefect 0.10.1 for the correction", "known_error": "Seven anion vacancies' levels were 0.6 eV from measured ones on average; formation energies were 0.5 eV off for Schottky and Frenkel pairs, nearly all in halides, and a like calculation of neutral oxygen vacancies was 0.8 eV off."}, "notes": ["Only the nearest neighbours are listed, so longer bonds may be left out."], "caution": "Some of these results are doubtful; see the notes after them.", "structure": {"cell": {"a": 3.859, "c": 18.157}, "sites": [["Zn", "1a", 0, 0, 0], ["Zn", "1a", 0, 0, 0.4221], ["Zn", "1b", "1/3", "2/3", 0.5892], ["In", "1b", "1/3", "2/3", 0.1845], ["In", "1c", "2/3", "1/3", 0.7957], ["S", "1a", 0, 0, 0.2401], ["S", "1a", 0, 0, 0.556], ["S", "1a", 0, 0, 0.8764], ["S", "1b", "1/3", "2/3", 0.0461], ["S", "1b", "1/3", "2/3", 0.3847], ["S", "1b", "1/3", "2/3", 0.7232]], "relaxed_in": "r²SCAN+rVV10", "starting_structure": "a calculated one from the Materials Project"}, "values": {"host_band_gap_eV": 0.77, "stable_charges": [2, 1], "further_charges_may_be_stable": true, "transition_levels": [{"charges": "+2/+1", "above_valence_band_eV": null, "below_conduction_band_eV": null}], "formation_energy_with_fermi_level_at_valence_band_top_eV": {"+2": 0.79, "+1": null}, "formation_energy_with_fermi_level_in_mid_gap_eV": 1.56, "growth_for_these_energies": {"favours_the_defect": "most", "chemical_potentials_from_elements_at_0_K_eV": {"S": -1.1}, "in_equilibrium_with": ["the phases into which the crystal would decompose, in its place", "solid ZnS from the Materials Project", "solid ZnIn₂S₄ from the Materials Project", "solid InS from the Materials Project"]}, "opposite_growth": {"chemical_potentials_from_elements_at_0_K_eV": {"S": 0.0}, "in_equilibrium_with": ["the phases into which the crystal would decompose, in its place", "elemental S"], "adds_to_formation_energy_eV": 1.1}}, "ground_state": {"method": "r²SCAN+rVV10", "program": "our DFT code", "energy_above_hull_meV_per_atom": 78, "magnetic_order": "none"}, "notes_on_the_results": {"notes": ["The perfect crystal gains by a distortion that a defect or a carrier set off in another calculation, so it is probably unstable at 0 K, and these numbers are for the undistorted form.", "Charges from +2 to 0 were calculated, in a supercell of 77 atoms whose images lie 10.2 Å apart. There, at one mean-value k-point, away from Γ, VASP relaxed nine defect structures with PBEsol, and then, with r²SCAN+rVV10, the best at each charge that the defect held. A relaxation stops, often at its first step in the second functional, once it is predicted to gain under 4 meV more in the first or 8 meV in the second, and that gain is counted. One that runs out of steps may have up to 50 meV left. The size correction (after Kumagai and Oba) uses a static permittivity of 11.4 to 13.0 by axis, from our DFT code's perturbation theory with r²SCAN. That functional gives this crystal a direct gap of only 0.33 eV, so the permittivity is a rough one, from a coarse k-mesh that avoids the points of high symmetry. Of three sites it is on the one that is lowest at a charge of +2, by 0.09 and 0.85 eV in PBEsol. Its other charges were started only there, and on another site its levels may differ. Of the six sites that S has, only three were calculated.", "Aligned by the mean electrostatic potential, HSE06's valence-band top lies 0.33 eV below r²SCAN+rVV10's, and its conduction-band bottom 0.11 eV above r²SCAN+rVV10's, whose gap is 0.33 eV with the supercell's settings. Unless it is said below, a deep level stays put while those edges move, so its depth changes by that edge's shift.", "The level (+2/+1) isn't settled: at a charge of +1, not every starting structure settled in the search for a distortion that traps its electron. It isn't known whether the defect can turn negative.", "At a charge of +2, its 4 nearest Zn (at first 2.31 to 2.43 Å away) move by 0.4 to 0.6 Å outwards.", "At a charge of 0 it or the atoms near it can rearrange, but the best such structure that was found misses being stable by 0.42 eV where it comes nearest: one Zn atom nearby moves 1.0 Å, and then has 3 S at 2.39 to 2.60 Å and 2 Zn at 2.69 to 2.73 Å, while one other Zn atom moves 0.8 Å towards the site.", "These energies put the crystal 78 meV per atom above its competing phases of other formulas, so it is taken as level with them, which narrows the chemical potentials' range or fixes them.", "These further numbers aren't settled. With a calculated band mass of 0.2 free-electron masses, a hydrogen-like model would bind the electron at a charge of +1 by roughly 0.076 eV.", "Whether a charge more negative than +1 is stable isn't known, since that turns on an energy that this method can't give.", "These numbers aren't settled, and are only for information. With the Fermi level at the valence-band top, the formation energy came out at 1.48 eV or less at a charge of +1 and 2.23 eV or less at 0. A bound isn't a run's energy, but that of the next charge with a weakly bound carrier added.", "No growth is in equilibrium with so unstable a crystal. Its own atoms' chemical potentials are on average 0.08 eV higher than those that are used, and one element's may be many times that, which would shift the formation energies, but not the levels.", "The remaining notes are on the crystal's structure and ground state.", "In r²SCAN+rVV10, a gap as narrow as this crystal's is often half the real one, or less."]}, "run_times": {"this_property": ["Our DFT code, r²SCAN single point, 2 runs (11 atoms): 10 s (36 k-points) and 13 s (200 k-points) on 4 vCPUs (Intel Xeon).", "Our DFT code, r²SCAN single point with band energies (11 atoms, 144 k-points, bands at 79 k-points): 7 s on 16 vCPUs (AMD EPYC).", "Our DFT code, r²SCAN single point with band energies, 2 runs (11 atoms, 144 k-points): 8 s (bands at 4 k-points) and 13 s (bands at 12 k-points) on 4 vCPUs.", "Our DFT code, HSE06 single point with band energies (11 atoms, 98 k-points, bands at 1 k-point): 2.5 min on 16 vCPUs (AMD EPYC).", "Our DFT code, r²SCAN DFPT permittivity and Born charges with their ground state (11 atoms, 36 k-points): 5.3 min on 4 vCPUs (Intel Xeon 6975P-C).", "Our DFT code, r²SCAN DFPT Γ-point phonons with their ground state (11 atoms, 36 k-points): 65 min on 4 vCPUs (Intel Xeon Platinum 8259CL).", "pydefect, finite-size charge corrections, 8 runs: 2 to 3 s each on 4 vCPUs (AMD EPYC), summing to 21 s.", "Its runs, timed or not, include those on the perfect crystal, and any on an element, but not those behind its hull of competing phases."]}}